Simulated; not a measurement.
{"title": "The residual resistivity of TaSi2 (C40) with vacancies on sites of Si, 12.2 for each 100 of all its sites, which is 18% of its Si sites", "composition, at.%": {"Ta": 38.0, "Si": 62.0}, "the perfect crystal": "TaSi2 (C40), P6_222 (180)", "series": ["The residual resistivity of TaSi2 (C40) with vacancies on sites of Si", "The residual resistivity of TaSi2 (C40) with defects, about 12 for each 100 of all the crystal's sites", "The residual resistivity of silicides with vacancies on sites of Si, about 12 for each 100 of all the crystal's sites"], "method": "The Kubo–Greenwood formula, summed by our own script on the levels and velocities of plane-wave PAW DFT in VASP 6.6.1, in r²SCAN, PBEsol and LDA, all on structures that PBEsol relaxed at 400 eV on 2×2×2 k-points. Each method has one self-consistent run on each cell, on 8 other inequivalent k-points, at 400 eV, with a Gaussian smearing of 0.1 eV and the PBE PAW datasets Si and Ta. The runs have no spin, and no moments were tried. A periodic cell conducts perfectly by itself, so each one's conductivity, as a mean over directions, was summed with an added scattering rate η of 0.1 to 0.5 eV (a Lorentzian's half width), and fitted to 1/(ρ + aη) + cη. The result is the cells' mean ρ, and the extrapolation is our own. The atoms are at rest, so it leaves out phonons, as well as grain boundaries, surfaces, spin–orbit coupling and localisation beyond the cell.", "structures found by": "Three supercells of different shapes each had 63 Ta and 126 Si sites. In each, 23 random Si atoms were taken out. Each cell was shaken and relaxed on the learned potential PET-MAD, and PBEsol then relaxed its atoms and its cell. The disorder is frozen in, and wasn't annealed. We didn't calculate whether the crystal would hold so much, or would hold it in this form, so a real film may instead have other defects, clusters or a second phase.", "our tests": "We compared about 680 of our results with about 3 defects for each 100 sites, in PBEsol, with the dilute limit by another method and program, which they needn't match exactly. In hosts with ample carriers, about 530 defects with no spin gave a median of 0.99 times that limit, with four fifths between 0.78 and 1.22 times, and all between 0.3 and 2.5. Another 70 weak scatterers, whose limit is under 5 µΩ·cm, gave 0.8 to 2.3 times, and 34 that were run with spin 0.2 to 1.9. In semimetals and other hosts with few carriers, 46 gave 0.1 to 3.3 times. That leaves out the cases that we call unresolved and ten whose guests lay in another place, and no larger amount was compared. The functionals share these errors, so their spread is no bound on them.", "lab check": "This method narrowly passed its lab check on crystals. r²SCAN (or PBEsol, for three with moments) was off by a factor of 1.32 on average, where our limit for passing is 1.35, against the measured residual resistivities of 21 crystals with 2 to 26% of vacancies or solutes. It gave 0.6 to 1.3 times the measured value, but 3.5 times for one nitride whose perfect crystal is unstable. It put in the right order all ten pairs that differ only in amount, and whose measured values differ by over 20%. None had interstitials or exchanged atoms, and none was of NiAl, TiN, Ru, Mo, Rh or Ir.", "results": {"r²SCAN": {"the residual resistivity, in µΩ·cm": 196, "the same from each cell alone, µΩ·cm": [185, 210, 192], "the same from η of 0.2 to 0.6 eV, µΩ·cm": 196, "the same for the perfect crystal, which should give zero, µΩ·cm": 5.6, "states at the Fermi level, per eV and atom": 0.39, "the perfect crystal's states there": 0.34}, "PBEsol": {"the residual resistivity, in µΩ·cm": 186, "the same from each cell alone, µΩ·cm": [176, 198, 184], "the same from η of 0.2 to 0.6 eV, µΩ·cm": 186, "the same for the perfect crystal, which should give zero, µΩ·cm": 6.5, "states at the Fermi level, per eV and atom": 0.43, "the perfect crystal's states there": 0.38}, "LDA": {"the residual resistivity, in µΩ·cm": 186, "the same from each cell alone, µΩ·cm": [177, 198, 184], "the same from η of 0.2 to 0.6 eV, µΩ·cm": 186, "the same for the perfect crystal, which should give zero, µΩ·cm": 6.4, "states at the Fermi level, per eV and atom": 0.44, "the perfect crystal's states there": 0.37}}, "the methods' range, as % of their mean": 5, "the resistivity over the number of defects for each 100 of all the sites, µΩ·cm": {"r²SCAN": 16, "PBEsol": 15, "LDA": 15}, "each element's rough share of the states at the Fermi level within the atoms' spheres, in r²SCAN, %": {"Ta": 85, "Si": 15}, "the relaxed cells, in PBEsol": {"density, g/cm³": 9.05, "the perfect crystal's density, g/cm³": 9.16, "swelling over the perfect crystal with as many sites, % by volume (unsure by 0.5 points or more)": -3.1, "the largest principal strain of any cell against the perfect crystal, at equal volumes, % (unsure by up to 2 points)": 0.8, "rms move of the atoms from their sites, Å": 0.27, "shortest and typical distance from an atom of the first element to the nearest of the second, Å": {"Ta–Ta": [2.9, 3.12], "Ta–Si": [2.5, 2.56], "Si–Si": [2.37, 2.51]}}, "the first cell": {"vectors, Å": [[-11.807, 4.049, 0.01], [2.368, 4.034, -13.02], [-7.104, -12.219, -6.548]], "atoms, Å": [["Si", -13.04, -0.77, -14.17], ["Si", -12.99, -4.9, -5.51], ["Si", -7.01, -5.57, -9.78], ["Si", -10.72, -4.75, -7.69], ["Si", -8.12, -4.93, -11.89], ["Si", -9.55, -6.81, -9.7], ["Si", -5.87, -7.64, -7.79], ["Si", -4.68, -1.31, -16.27], ["Si", -8.34, -0.82, -14.17], ["Si", -8.21, -4.7, -5.43], ["Si", -7.19, -2.72, -16.3], ["Si", -3.51, -3.29, -14.14], ["Si", -8.36, -7.49, -5.41], ["Si", -9.43, -1.37, -9.84], ["Si", -10.58, -0.7, -11.9], ["Si", -11.88, -2.9, -9.81], ["Si", -8.21, -3.43, -7.64], ["Si", -10.68, -3.58, -11.96], ["Si", -9.42, -1.23, -3.33], ["Si", -10.68, 3.37, -14.1], ["Si", -10.69, -0.71, -5.48], ["Si", -11.81, -2.79, -3.3], ["Si", -5.78, 0.63, -14.13], ["Si", -10.72, -3.48, -5.46], ["Si", -14.22, -1.43, -9.87], ["Si", -5.94, -4.76, -7.66], ["Si", -3.48, -4.74, -11.97], ["Si", -12.99, -3.4, -7.67], ["Si", -15.21, -3.58, -12.1], ["Si", -14.17, -1.3, -3.28], ["Si", -3.5, -4.75, -5.55], ["Si", -2.36, -2.75, -16.31], ["Si", -10.55, 0.56, -14.18], ["Si", -15.44, -3.5, -5.51], ["Si", -8.34, -0.61, -7.73], ["Si", -5.81, -0.68, -12.05], ["Si", -7.04, -2.82, -9.83], ["Si", -3.51, -3.4, -7.65], ["Si", -5.95, -3.46, -12.0], ["Si", -4.76, -1.22, -3.3], ["Si", -5.92, 3.46, -14.12], ["Si", -5.92, -0.54, -5.5], ["Si", -7.06, -2.75, -3.28], ["Si", -1.21, 0.65, -14.14], ["Si", -5.96, -3.39, -5.5], ["Si", -7.22, 2.57, -9.72], ["Si", -10.59, 3.36, -7.55], ["Si", -8.25, 3.32, -11.91], ["Si", -5.84, 0.74, -7.68], ["Si", -8.3, 0.56, -11.98], ["Si", -7.12, 2.81, -3.23], ["Si", -9.48, 1.47, -3.15], ["Si", -5.81, 0.68, -1.15], ["Si", -11.69, 2.66, -9.74], ["Si", -3.6, -0.64, -7.63], ["Si", -1.15, -0.7, -11.96], ["Si", -2.38, -2.74, -9.74], ["Si", -10.62, 0.62, -7.55], ["Si", -13.05, 0.56, -11.93], ["Si", -11.79, 2.83, -3.18], ["Si", -1.12, -0.67, -5.37], ["Si", -2.38, -2.71, -3.27], ["Si", -8.22, 4.8, -14.08], ["Si", -13.04, 0.6, -5.44], ["Si", -2.33, 2.76, -9.76], ["Si", -3.48, 3.45, -11.95], ["Si", -4.69, 1.29, -9.78], ["Si", -1.07, 0.64, -7.56], ["Si", -3.6, 0.6, -11.92], ["Si", -13.03, -8.74, -7.71], ["Si", -4.68, 1.43, -3.3], ["Si", -1.27, 0.62, -1.01], ["Si", -3.58, 0.74, -5.44], ["Si", -11.78, -5.42, -16.23], ["Si", -15.33, -4.81, -14.16], ["Si", -13.04, -4.8, -18.33], ["Si", -7.12, 5.4, -9.64], ["Si", -10.64, -7.53, -14.19], ["Si", -6.0, 4.7, -11.87], ["Si", -15.45, -4.88, -7.62], ["Si", -12.83, -5.79, -11.31], ["Si", -14.31, -6.88, -9.77], ["Si", -10.68, -7.49, -7.69], ["Si", -8.32, -8.82, -14.11], ["Si", 1.2, 3.34, -11.95], ["Si", 0.09, 1.34, -9.77], ["Si", -8.16, 4.66, -7.57], ["Si", -10.67, 4.66, -11.9], ["Si", -8.31, -8.83, -7.55], ["Si", -5.93, -8.78, -11.94], ["Si", -7.15, -10.9, -9.69], ["Si", -10.62, 4.69, -5.34], ["Si", -14.12, -1.36, -16.3], ["Si", -5.99, -4.76, -14.11], ["Si", -5.86, -8.81, -5.44], ["Si", -4.72, -6.89, -16.25], ["Si", -15.39, -3.54, -18.27], ["Si", -7.17, -5.33, -16.23], ["Si", -10.57, -4.76, -14.09], ["Si", -8.34, -4.72, -18.49], ["Si", -9.45, -6.88, -16.33], ["Si", -5.89, -7.56, -14.14], ["Si", -1.23, 4.68, -12.03], ["Ta", -15.38, -6.19, -5.45], ["Ta", -10.7, -2.1, -14.08], ["Ta", -9.49, -4.06, -16.27], ["Ta", -10.47, -6.31, -12.01], ["Ta", -8.3, -6.11, -7.58], ["Ta", -7.35, -8.26, -9.84], ["Ta", -10.63, -6.11, -5.49], ["Ta", -5.95, -2.07, -14.17], ["Ta", -4.73, -4.12, -16.28], ["Ta", -12.95, -2.12, -12.02], ["Ta", -10.61, -2.08, -7.67], ["Ta", -9.4, -4.12, -9.8], ["Ta", -13.05, -2.11, -5.45], ["Ta", -8.22, 2.0, -14.16], ["Ta", -9.41, -4.01, -3.28], ["Ta", -5.77, -6.18, -11.94], ["Ta", -3.61, -6.2, -7.7], ["Ta", -14.28, -4.15, -9.8], ["Ta", -5.93, -6.14, -5.51], ["Ta", -12.94, 1.96, -14.11], ["Ta", -11.84, -0.06, -16.34], ["Ta", -8.3, -2.18, -12.01], ["Ta", -5.9, -2.0, -7.65], ["Ta", -4.71, -4.1, -9.82], ["Ta", -8.26, -2.0, -5.5], ["Ta", -3.51, 2.05, -14.12], ["Ta", -4.71, -4.04, -3.36], ["Ta", -10.63, 1.93, -11.96], ["Ta", -8.24, 1.97, -7.39], ["Ta", -6.99, -0.14, -9.85], ["Ta", -10.64, 2.01, -5.37], ["Ta", -8.25, 2.12, -0.98], ["Ta", -7.13, 0.12, -3.35], ["Ta", -3.56, -2.04, -11.9], ["Ta", -12.96, 2.03, -7.57], ["Ta", -11.89, -0.12, -9.73], ["Ta", -3.57, -2.02, -5.46], ["Ta", 1.16, 1.97, -14.11], ["Ta", -11.8, 0.02, -3.24], ["Ta", -5.9, 2.03, -11.94], ["Ta", -3.49, 2.03, -7.61], ["Ta", -2.28, 0.01, -9.75], ["Ta", -5.9, 2.13, -5.47], ["Ta", -10.62, -10.13, -7.68], ["Ta", -2.39, 0.05, -3.25], ["Ta", -8.3, 6.06, -11.85], ["Ta", -12.95, -6.13, -14.02], ["Ta", -4.76, 4.02, -9.74], ["Ta", -15.38, -6.2, -11.99], ["Ta", -12.95, -6.04, -7.82], ["Ta", -11.89, -8.06, -9.94], ["Ta", -1.2, 2.0, -11.93], ["Ta", -10.56, 6.05, -7.54], ["Ta", -9.42, 4.05, -9.74], ["Ta", -1.16, 2.02, -5.39], ["Ta", -17.73, -6.27, -7.49], ["Ta", -9.5, 4.16, -3.11], ["Ta", -5.94, -6.14, -18.4], ["Ta", -3.59, -6.08, -14.13], ["Ta", -13.97, -3.99, -16.13], ["Ta", -10.67, -6.1, -18.49], ["Ta", -8.29, -6.2, -14.1], ["Ta", -7.12, -8.14, -16.33]]}, "run_times": ["relaxations with the learned potential PET-MAD, and not DFT, 4 runs (166 to 189 atoms): 24 to 64 s each on 4 vCPUs (AMD EPYC, Intel Xeon).", "PBEsol relaxation, in VASP, 4 runs (166 to 189 atoms): 572 to 2,807 s each on 32 vCPUs (AMD EPYC).", "r²SCAN single point with optical matrix elements, in VASP, 6 runs (166 to 189 atoms): 959 to 1,479 s each on 32 vCPUs (AMD EPYC, Intel Xeon).", "PBEsol single point with optical matrix elements, in VASP, 6 runs (166 to 189 atoms): 645 to 1,104 s each on 32 vCPUs (AMD EPYC, Intel Xeon).", "LDA single point with optical matrix elements, in VASP, 6 runs (166 to 189 atoms): 463 to 1,796 s each on 32 vCPUs (AMD EPYC)."]}